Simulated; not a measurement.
{"series": "A molecule breaks one of a surface atom's bonds (the etchant: HF; the proton's relay: none; the surface: Si(100)-(2×1), with one F on each dimer atom; the site: 1; the bond: to *SiF (a dimer bond); the atom's end groups: F; the atom's bonds to the solid: 3)", "what_changes": "the reacting element", "about": "These values are gathered from the members' own records, and the series may have further members that aren't given here. A pair of members is compared in the methods that have both. The methods disagree on it if two put it in opposite orders, each by more than any stated margin, and it's otherwise too close to tell if one is within that margin. Signs are counted likewise. A percentage is null where the mean size is within the margin. Agreement between methods doesn't show that they're right.", "quantities": [{"quantity": "the barrier from the lowest earlier minimum on the surface to the saddle, in eV", "methods_and_checks": [{"for": ["Ge"], "about": "Plane-wave PAW DFT on slabs in the DFT code, with no zero-point terms. A learned potential proposed the structures, r²SCAN+rVV10 converged them, and any other method is a single point on those. Where 17 saddles from the same search were set against experiments, mostly for small molecules on silicon and metals, r²SCAN+rVV10's energy from the gas was off by 0.38 eV on average (70% of their mean size), and too low in 16. Against seven measured activation energies of eliminations from silanes, halodisilanes and germanes in the gas, r²SCAN+rVV10 with zero-point terms was off by 0.18 eV on average (8%), and missed our mark on the changes between like reactions (0.28 eV off, or about 100% of their mean size). On those molecules ωB97M-V (7%) and CCSD(T) (5%) met our marks. The highest step of one atom's removal didn't predict the measured activation energies of eight whole etches of Si and SiO₂, and missed our mark. Three of those, all by halogens or their atoms, had a stage for which no path to a stable product was found, and the other five were off by 0.8 eV on average (about 80%). RPBE has no dispersion term, so can put a state that dispersion binds, as it does a large adsorbed molecule, far too high. The methods' agreement is therefore also counted without it."}, {"for": ["Si"], "about": "Plane-wave PAW DFT on slabs in the DFT code, with no zero-point terms. A learned potential proposed the structures, r²SCAN+rVV10 converged them, and any other method is a single point on those. Where 17 saddles from the same search were set against experiments, mostly for small molecules on silicon and metals, r²SCAN+rVV10's energy from the gas was off by 0.38 eV on average (70% of their mean size), and too low in 16. Against seven measured activation energies of eliminations from silanes, halodisilanes and germanes in the gas, r²SCAN+rVV10 with zero-point terms was off by 0.18 eV on average (8%), and missed our mark on the changes between like reactions (0.28 eV off, or about 100% of their mean size). On those molecules ωB97M-V (7%) and CCSD(T) (5%) met our marks. The highest step of one atom's removal didn't predict the measured activation energies of eight whole etches of Si and SiO₂, and missed our mark. Three of those, all by halogens or their atoms, had a stage for which no path to a stable product was found, and the other five were off by 0.8 eV on average (about 80%). RPBE has no dispersion term, so can put a state that dispersion binds, as it does a large adsorbed molecule, far too high. The methods' agreement is therefore also counted without it. A value “on a cluster” is a hybrid's on the slab, corrected to the named method on a cluster that is cut from it, and so isn't independent of that hybrid's."}], "members": [{"member": "Ge", "r²SCAN+rVV10": 1.73, "HSE06-D3(BJ)": 1.77, "rev-vdW-DF2": 1.59, "RPBE": 1.62, "ωB97M-V": 1.9}, {"member": "Si", "r²SCAN+rVV10": 1.55, "CCSD(T) on a cluster": 1.82, "HSE06-D3(BJ)": 1.59, "rev-vdW-DF2": 1.45, "RPBE": 1.5, "ωB97M-V": 1.67}], "agreement": {"margin": 0.03, "all methods but RPBE and CCSD(T) on a cluster": {"on_each_member's_sign": {"agree": 2, "disagree": 0}, "on_each_pair's_order": {"agree": 1, "disagree": 0}}, "all methods": {"on_each_member's_sign": {"agree": 2, "disagree": 0}, "on_each_pair's_order": {"agree": 1, "disagree": 0}}, "HSE06-D3(BJ) against r²SCAN+rVV10": {"on_each_member's_sign": {"agree": 2, "disagree": 0}, "on_each_pair's_order": {"agree": 1, "disagree": 0}, "mean_difference": 0.04, "mean_absolute_difference_as_percent_of_the_mean_size": 2.4, "mean_absolute_difference_in_changes_between_members_as_percent_of_their_mean_size": 0.0}, "rev-vdW-DF2 against r²SCAN+rVV10": {"on_each_member's_sign": {"agree": 2, "disagree": 0}, "on_each_pair's_order": {"agree": 1, "disagree": 0}, "mean_difference": -0.12, "mean_absolute_difference_as_percent_of_the_mean_size": 7.3, "mean_absolute_difference_in_changes_between_members_as_percent_of_their_mean_size": 22.2}, "ωB97M-V against r²SCAN+rVV10": {"on_each_member's_sign": {"agree": 2, "disagree": 0}, "on_each_pair's_order": {"agree": 1, "disagree": 0}, "mean_difference": 0.145, "mean_absolute_difference_as_percent_of_the_mean_size": 8.8, "mean_absolute_difference_in_changes_between_members_as_percent_of_their_mean_size": 27.8}, "RPBE against r²SCAN+rVV10": {"on_each_member's_sign": {"agree": 2, "disagree": 0}, "on_each_pair's_order": {"agree": 1, "disagree": 0}, "mean_difference": -0.08, "mean_absolute_difference_as_percent_of_the_mean_size": 4.9, "mean_absolute_difference_in_changes_between_members_as_percent_of_their_mean_size": 33.3}}}, {"quantity": "the largest rise on the whole way from the reactants to the products, any desorption included, in eV", "methods_and_checks": [{"for": ["Ge"], "about": "Plane-wave PAW DFT on slabs in the DFT code, with no zero-point terms. A learned potential proposed the structures, r²SCAN+rVV10 converged them, and any other method is a single point on those. Where 17 saddles from the same search were set against experiments, mostly for small molecules on silicon and metals, r²SCAN+rVV10's energy from the gas was off by 0.38 eV on average (70% of their mean size), and too low in 16. Against seven measured activation energies of eliminations from silanes, halodisilanes and germanes in the gas, r²SCAN+rVV10 with zero-point terms was off by 0.18 eV on average (8%), and missed our mark on the changes between like reactions (0.28 eV off, or about 100% of their mean size). On those molecules ωB97M-V (7%) and CCSD(T) (5%) met our marks. The highest step of one atom's removal didn't predict the measured activation energies of eight whole etches of Si and SiO₂, and missed our mark. Three of those, all by halogens or their atoms, had a stage for which no path to a stable product was found, and the other five were off by 0.8 eV on average (about 80%). RPBE has no dispersion term, so can put a state that dispersion binds, as it does a large adsorbed molecule, far too high. The methods' agreement is therefore also counted without it."}, {"for": ["Si"], "about": "Plane-wave PAW DFT on slabs in the DFT code, with no zero-point terms. A learned potential proposed the structures, r²SCAN+rVV10 converged them, and any other method is a single point on those. Where 17 saddles from the same search were set against experiments, mostly for small molecules on silicon and metals, r²SCAN+rVV10's energy from the gas was off by 0.38 eV on average (70% of their mean size), and too low in 16. Against seven measured activation energies of eliminations from silanes, halodisilanes and germanes in the gas, r²SCAN+rVV10 with zero-point terms was off by 0.18 eV on average (8%), and missed our mark on the changes between like reactions (0.28 eV off, or about 100% of their mean size). On those molecules ωB97M-V (7%) and CCSD(T) (5%) met our marks. The highest step of one atom's removal didn't predict the measured activation energies of eight whole etches of Si and SiO₂, and missed our mark. Three of those, all by halogens or their atoms, had a stage for which no path to a stable product was found, and the other five were off by 0.8 eV on average (about 80%). RPBE has no dispersion term, so can put a state that dispersion binds, as it does a large adsorbed molecule, far too high. The methods' agreement is therefore also counted without it. A value “on a cluster” is a hybrid's on the slab, corrected to the named method on a cluster that is cut from it, and so isn't independent of that hybrid's."}], "members": [{"member": "Ge", "r²SCAN+rVV10": 1.73, "HSE06-D3(BJ)": 1.77, "rev-vdW-DF2": 1.59, "RPBE": 1.62, "ωB97M-V": 1.9}, {"member": "Si", "r²SCAN+rVV10": 1.55, "CCSD(T) on a cluster": 1.82, "HSE06-D3(BJ)": 1.59, "rev-vdW-DF2": 1.45, "RPBE": 1.5, "ωB97M-V": 1.67}], "agreement": {"margin": 0.03, "all methods but RPBE and CCSD(T) on a cluster": {"on_each_member's_sign": {"agree": 2, "disagree": 0}, "on_each_pair's_order": {"agree": 1, "disagree": 0}}, "all methods": {"on_each_member's_sign": {"agree": 2, "disagree": 0}, "on_each_pair's_order": {"agree": 1, "disagree": 0}}, "HSE06-D3(BJ) against r²SCAN+rVV10": {"on_each_member's_sign": {"agree": 2, "disagree": 0}, "on_each_pair's_order": {"agree": 1, "disagree": 0}, "mean_difference": 0.04, "mean_absolute_difference_as_percent_of_the_mean_size": 2.4, "mean_absolute_difference_in_changes_between_members_as_percent_of_their_mean_size": 0.0}, "rev-vdW-DF2 against r²SCAN+rVV10": {"on_each_member's_sign": {"agree": 2, "disagree": 0}, "on_each_pair's_order": {"agree": 1, "disagree": 0}, "mean_difference": -0.12, "mean_absolute_difference_as_percent_of_the_mean_size": 7.3, "mean_absolute_difference_in_changes_between_members_as_percent_of_their_mean_size": 22.2}, "ωB97M-V against r²SCAN+rVV10": {"on_each_member's_sign": {"agree": 2, "disagree": 0}, "on_each_pair's_order": {"agree": 1, "disagree": 0}, "mean_difference": 0.145, "mean_absolute_difference_as_percent_of_the_mean_size": 8.8, "mean_absolute_difference_in_changes_between_members_as_percent_of_their_mean_size": 27.8}, "RPBE against r²SCAN+rVV10": {"on_each_member's_sign": {"agree": 2, "disagree": 0}, "on_each_pair's_order": {"agree": 1, "disagree": 0}, "mean_difference": -0.08, "mean_absolute_difference_as_percent_of_the_mean_size": 4.9, "mean_absolute_difference_in_changes_between_members_as_percent_of_their_mean_size": 33.3}}}, {"quantity": "the saddle's energy from the gas, in eV", "methods_and_checks": [{"for": ["Ge"], "about": "Plane-wave PAW DFT on slabs in the DFT code, with no zero-point terms. A learned potential proposed the structures, r²SCAN+rVV10 converged them, and any other method is a single point on those. Where 17 saddles from the same search were set against experiments, mostly for small molecules on silicon and metals, r²SCAN+rVV10's energy from the gas was off by 0.38 eV on average (70% of their mean size), and too low in 16. Against seven measured activation energies of eliminations from silanes, halodisilanes and germanes in the gas, r²SCAN+rVV10 with zero-point terms was off by 0.18 eV on average (8%), and missed our mark on the changes between like reactions (0.28 eV off, or about 100% of their mean size). On those molecules ωB97M-V (7%) and CCSD(T) (5%) met our marks. The highest step of one atom's removal didn't predict the measured activation energies of eight whole etches of Si and SiO₂, and missed our mark. Three of those, all by halogens or their atoms, had a stage for which no path to a stable product was found, and the other five were off by 0.8 eV on average (about 80%). RPBE has no dispersion term, so can put a state that dispersion binds, as it does a large adsorbed molecule, far too high. The methods' agreement is therefore also counted without it."}, {"for": ["Si"], "about": "Plane-wave PAW DFT on slabs in the DFT code, with no zero-point terms. A learned potential proposed the structures, r²SCAN+rVV10 converged them, and any other method is a single point on those. Where 17 saddles from the same search were set against experiments, mostly for small molecules on silicon and metals, r²SCAN+rVV10's energy from the gas was off by 0.38 eV on average (70% of their mean size), and too low in 16. Against seven measured activation energies of eliminations from silanes, halodisilanes and germanes in the gas, r²SCAN+rVV10 with zero-point terms was off by 0.18 eV on average (8%), and missed our mark on the changes between like reactions (0.28 eV off, or about 100% of their mean size). On those molecules ωB97M-V (7%) and CCSD(T) (5%) met our marks. The highest step of one atom's removal didn't predict the measured activation energies of eight whole etches of Si and SiO₂, and missed our mark. Three of those, all by halogens or their atoms, had a stage for which no path to a stable product was found, and the other five were off by 0.8 eV on average (about 80%). RPBE has no dispersion term, so can put a state that dispersion binds, as it does a large adsorbed molecule, far too high. The methods' agreement is therefore also counted without it. A value “on a cluster” is a hybrid's on the slab, corrected to the named method on a cluster that is cut from it, and so isn't independent of that hybrid's."}], "members": [{"member": "Ge", "r²SCAN+rVV10": 1.15, "HSE06-D3(BJ)": 1.3, "rev-vdW-DF2": 1.09, "RPBE": 1.49, "ωB97M-V": 1.34}, {"member": "Si", "r²SCAN+rVV10": 1.13, "CCSD(T) on a cluster": 1.43, "HSE06-D3(BJ)": 1.27, "rev-vdW-DF2": 1.11, "RPBE": 1.5, "ωB97M-V": 1.26}], "agreement": {"margin": 0.03, "all methods but RPBE and CCSD(T) on a cluster": {"on_each_member's_sign": {"agree": 2, "disagree": 0}, "on_each_pair's_order": {"agree": 0, "disagree": 0, "too_close_to_tell": 1}}, "all methods": {"on_each_member's_sign": {"agree": 2, "disagree": 0}, "on_each_pair's_order": {"agree": 0, "disagree": 0, "too_close_to_tell": 1}}, "HSE06-D3(BJ) against r²SCAN+rVV10": {"on_each_member's_sign": {"agree": 2, "disagree": 0}, "on_each_pair's_order": {"agree": 0, "disagree": 0, "too_close_to_tell": 1}, "mean_difference": 0.145, "mean_absolute_difference_as_percent_of_the_mean_size": 12.7, "mean_absolute_difference_in_changes_between_members_as_percent_of_their_mean_size": null}, "rev-vdW-DF2 against r²SCAN+rVV10": {"on_each_member's_sign": {"agree": 2, "disagree": 0}, "on_each_pair's_order": {"agree": 0, "disagree": 0, "too_close_to_tell": 1}, "mean_difference": -0.04, "mean_absolute_difference_as_percent_of_the_mean_size": 3.5, "mean_absolute_difference_in_changes_between_members_as_percent_of_their_mean_size": null}, "ωB97M-V against r²SCAN+rVV10": {"on_each_member's_sign": {"agree": 2, "disagree": 0}, "on_each_pair's_order": {"agree": 0, "disagree": 0, "too_close_to_tell": 1}, "mean_difference": 0.16, "mean_absolute_difference_as_percent_of_the_mean_size": 14.0, "mean_absolute_difference_in_changes_between_members_as_percent_of_their_mean_size": null}, "RPBE against r²SCAN+rVV10": {"on_each_member's_sign": {"agree": 2, "disagree": 0}, "on_each_pair's_order": {"agree": 0, "disagree": 0, "too_close_to_tell": 1}, "mean_difference": 0.355, "mean_absolute_difference_as_percent_of_the_mean_size": 31.1, "mean_absolute_difference_in_changes_between_members_as_percent_of_their_mean_size": null}}}, {"quantity": "the adsorption energy, in eV", "methods_and_checks": [{"for": ["Ge"], "about": "Plane-wave PAW DFT on slabs in the DFT code, with no zero-point terms. A learned potential proposed the structures, r²SCAN+rVV10 converged them, and any other method is a single point on those. Where 17 saddles from the same search were set against experiments, mostly for small molecules on silicon and metals, r²SCAN+rVV10's energy from the gas was off by 0.38 eV on average (70% of their mean size), and too low in 16. Against seven measured activation energies of eliminations from silanes, halodisilanes and germanes in the gas, r²SCAN+rVV10 with zero-point terms was off by 0.18 eV on average (8%), and missed our mark on the changes between like reactions (0.28 eV off, or about 100% of their mean size). On those molecules ωB97M-V (7%) and CCSD(T) (5%) met our marks. The highest step of one atom's removal didn't predict the measured activation energies of eight whole etches of Si and SiO₂, and missed our mark. Three of those, all by halogens or their atoms, had a stage for which no path to a stable product was found, and the other five were off by 0.8 eV on average (about 80%). RPBE has no dispersion term, so can put a state that dispersion binds, as it does a large adsorbed molecule, far too high. The methods' agreement is therefore also counted without it."}, {"for": ["Si"], "about": "Plane-wave PAW DFT on slabs in the DFT code, with no zero-point terms. A learned potential proposed the structures, r²SCAN+rVV10 converged them, and any other method is a single point on those. Where 17 saddles from the same search were set against experiments, mostly for small molecules on silicon and metals, r²SCAN+rVV10's energy from the gas was off by 0.38 eV on average (70% of their mean size), and too low in 16. Against seven measured activation energies of eliminations from silanes, halodisilanes and germanes in the gas, r²SCAN+rVV10 with zero-point terms was off by 0.18 eV on average (8%), and missed our mark on the changes between like reactions (0.28 eV off, or about 100% of their mean size). On those molecules ωB97M-V (7%) and CCSD(T) (5%) met our marks. The highest step of one atom's removal didn't predict the measured activation energies of eight whole etches of Si and SiO₂, and missed our mark. Three of those, all by halogens or their atoms, had a stage for which no path to a stable product was found, and the other five were off by 0.8 eV on average (about 80%). RPBE has no dispersion term, so can put a state that dispersion binds, as it does a large adsorbed molecule, far too high. The methods' agreement is therefore also counted without it. A value “on a cluster” is a hybrid's on the slab, corrected to the named method on a cluster that is cut from it, and so isn't independent of that hybrid's."}], "members": [{"member": "Ge", "r²SCAN+rVV10": -0.58, "HSE06-D3(BJ)": -0.46, "rev-vdW-DF2": -0.5, "RPBE": -0.13, "ωB97M-V": -0.56}, {"member": "Si", "r²SCAN+rVV10": -0.42, "CCSD(T) on a cluster": -0.38, "HSE06-D3(BJ)": -0.32, "rev-vdW-DF2": -0.34, "RPBE": 0.0, "ωB97M-V": -0.41}], "agreement": {"margin": 0.03, "all methods but RPBE and CCSD(T) on a cluster": {"on_each_member's_sign": {"agree": 2, "disagree": 0}, "on_each_pair's_order": {"agree": 1, "disagree": 0}}, "all methods": {"on_each_member's_sign": {"agree": 1, "disagree": 0, "too_close_to_tell": 1}, "on_each_pair's_order": {"agree": 1, "disagree": 0}}, "HSE06-D3(BJ) against r²SCAN+rVV10": {"on_each_member's_sign": {"agree": 2, "disagree": 0}, "on_each_pair's_order": {"agree": 1, "disagree": 0}, "mean_difference": 0.11, "mean_absolute_difference_as_percent_of_the_mean_size": 22.0, "mean_absolute_difference_in_changes_between_members_as_percent_of_their_mean_size": 12.5}, "rev-vdW-DF2 against r²SCAN+rVV10": {"on_each_member's_sign": {"agree": 2, "disagree": 0}, "on_each_pair's_order": {"agree": 1, "disagree": 0}, "mean_difference": 0.08, "mean_absolute_difference_as_percent_of_the_mean_size": 16.0, "mean_absolute_difference_in_changes_between_members_as_percent_of_their_mean_size": 0.0}, "ωB97M-V against r²SCAN+rVV10": {"on_each_member's_sign": {"agree": 2, "disagree": 0}, "on_each_pair's_order": {"agree": 1, "disagree": 0}, "mean_difference": 0.015, "mean_absolute_difference_as_percent_of_the_mean_size": 3.0, "mean_absolute_difference_in_changes_between_members_as_percent_of_their_mean_size": 6.2}, "RPBE against r²SCAN+rVV10": {"on_each_member's_sign": {"agree": 1, "disagree": 0, "too_close_to_tell": 1}, "on_each_pair's_order": {"agree": 1, "disagree": 0}, "mean_difference": 0.435, "mean_absolute_difference_as_percent_of_the_mean_size": 87.0, "mean_absolute_difference_in_changes_between_members_as_percent_of_their_mean_size": 18.7}}}, {"quantity": "the reaction energy, in eV", "methods_and_checks": [{"for": ["Ge"], "about": "Plane-wave PAW DFT on slabs in the DFT code, with no zero-point terms. A learned potential proposed the structures, r²SCAN+rVV10 converged them, and any other method is a single point on those. Where 17 saddles from the same search were set against experiments, mostly for small molecules on silicon and metals, r²SCAN+rVV10's energy from the gas was off by 0.38 eV on average (70% of their mean size), and too low in 16. Against seven measured activation energies of eliminations from silanes, halodisilanes and germanes in the gas, r²SCAN+rVV10 with zero-point terms was off by 0.18 eV on average (8%), and missed our mark on the changes between like reactions (0.28 eV off, or about 100% of their mean size). On those molecules ωB97M-V (7%) and CCSD(T) (5%) met our marks. The highest step of one atom's removal didn't predict the measured activation energies of eight whole etches of Si and SiO₂, and missed our mark. Three of those, all by halogens or their atoms, had a stage for which no path to a stable product was found, and the other five were off by 0.8 eV on average (about 80%). RPBE has no dispersion term, so can put a state that dispersion binds, as it does a large adsorbed molecule, far too high. The methods' agreement is therefore also counted without it."}, {"for": ["Si"], "about": "Plane-wave PAW DFT on slabs in the DFT code, with no zero-point terms. A learned potential proposed the structures, r²SCAN+rVV10 converged them, and any other method is a single point on those. Where 17 saddles from the same search were set against experiments, mostly for small molecules on silicon and metals, r²SCAN+rVV10's energy from the gas was off by 0.38 eV on average (70% of their mean size), and too low in 16. Against seven measured activation energies of eliminations from silanes, halodisilanes and germanes in the gas, r²SCAN+rVV10 with zero-point terms was off by 0.18 eV on average (8%), and missed our mark on the changes between like reactions (0.28 eV off, or about 100% of their mean size). On those molecules ωB97M-V (7%) and CCSD(T) (5%) met our marks. The highest step of one atom's removal didn't predict the measured activation energies of eight whole etches of Si and SiO₂, and missed our mark. Three of those, all by halogens or their atoms, had a stage for which no path to a stable product was found, and the other five were off by 0.8 eV on average (about 80%). RPBE has no dispersion term, so can put a state that dispersion binds, as it does a large adsorbed molecule, far too high. The methods' agreement is therefore also counted without it. A value “on a cluster” is a hybrid's on the slab, corrected to the named method on a cluster that is cut from it, and so isn't independent of that hybrid's."}], "members": [{"member": "Ge", "r²SCAN+rVV10": -0.81, "HSE06-D3(BJ)": -0.54, "rev-vdW-DF2": -0.63, "RPBE": -0.11, "ωB97M-V": -0.82}, {"member": "Si", "r²SCAN+rVV10": -1.69, "CCSD(T) on a cluster": -1.66, "HSE06-D3(BJ)": -1.41, "rev-vdW-DF2": -1.47, "RPBE": -0.91, "ωB97M-V": -1.73}], "agreement": {"margin": 0.03, "all methods but RPBE and CCSD(T) on a cluster": {"on_each_member's_sign": {"agree": 2, "disagree": 0}, "on_each_pair's_order": {"agree": 1, "disagree": 0}}, "all methods": {"on_each_member's_sign": {"agree": 2, "disagree": 0}, "on_each_pair's_order": {"agree": 1, "disagree": 0}}, "HSE06-D3(BJ) against r²SCAN+rVV10": {"on_each_member's_sign": {"agree": 2, "disagree": 0}, "on_each_pair's_order": {"agree": 1, "disagree": 0}, "mean_difference": 0.275, "mean_absolute_difference_as_percent_of_the_mean_size": 22.0, "mean_absolute_difference_in_changes_between_members_as_percent_of_their_mean_size": 1.1}, "rev-vdW-DF2 against r²SCAN+rVV10": {"on_each_member's_sign": {"agree": 2, "disagree": 0}, "on_each_pair's_order": {"agree": 1, "disagree": 0}, "mean_difference": 0.2, "mean_absolute_difference_as_percent_of_the_mean_size": 16.0, "mean_absolute_difference_in_changes_between_members_as_percent_of_their_mean_size": 4.5}, "ωB97M-V against r²SCAN+rVV10": {"on_each_member's_sign": {"agree": 2, "disagree": 0}, "on_each_pair's_order": {"agree": 1, "disagree": 0}, "mean_difference": -0.025, "mean_absolute_difference_as_percent_of_the_mean_size": 2.0, "mean_absolute_difference_in_changes_between_members_as_percent_of_their_mean_size": 3.4}, "RPBE against r²SCAN+rVV10": {"on_each_member's_sign": {"agree": 2, "disagree": 0}, "on_each_pair's_order": {"agree": 1, "disagree": 0}, "mean_difference": 0.74, "mean_absolute_difference_as_percent_of_the_mean_size": 59.2, "mean_absolute_difference_in_changes_between_members_as_percent_of_their_mean_size": 9.1}}}]}